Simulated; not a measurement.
{"formula": "Ga7AlSb8", "space_group": "F-43m", "property": "point defect", "of": {"defect": "interstitial H"}, "method": {"name": "r²SCAN+rVV10 supercell at one k-point, searched from several starting structures in PBEsol, corrected for its size, and set against HSE06's band edges, with the energies of the states that are stable or nearly so from a larger supercell of 128 atoms", "program": "VASP 6.6.1, with our DFT code for the band edges and the permittivity, and pydefect 0.10.1 for the correction", "known_error": "Hydrogen's levels were 0.07 eV from measured ones on average in eight semiconductors; formation energies were 0.5 eV off for Schottky and Frenkel pairs, nearly all in halides, and a like calculation of neutral oxygen vacancies was 0.8 eV off; those tests had no larger supercell."}, "notes": ["Charges from +1 to −1 were calculated, in a supercell of 64 atoms whose images lie 12.2 Å apart. There, at one mean-value k-point, away from Γ, VASP relaxed 20 defect structures with PBEsol, and then, with r²SCAN+rVV10, the best at each charge that the defect held. A relaxation stops, often at its first step in the second functional, once it is predicted to gain under 4 meV more in the first or 8 meV in the second, and that gain is counted. One that runs out of steps may have up to 50 meV left. The size correction (after Kumagai and Oba) uses a static permittivity of 15.6.", "H₂ is taken as no richer than at 1000 K and 1 bar, and all else is at 0 K.", "Only its likeliest places were calculated, so a lower one may have been missed. Only the nearest neighbours are listed, so longer bonds may be left out.", "The remaining notes are on the crystal's structure and ground state.", "Without spin–orbit coupling, a narrow gap in r²SCAN+rVV10 of a compound of Sb, Te, Hg or Tl can be too wide as well as too narrow.", "With spin–orbit coupling a gap in r²SCAN+rVV10 is usually too narrow, so it needn't be nearer the real one than the gap without."], "values": {"host_band_gap_eV": 0.93, "stable_charges": [1, -1], "transition_levels": [{"charges": "+1/-1", "above_valence_band_eV": 0.32, "below_conduction_band_eV": 0.61}], "formation_energy_with_fermi_level_at_valence_band_top_eV": {"+1": 1.7, "-1": 2.34}, "formation_energy_with_fermi_level_in_mid_gap_eV": 1.88, "growth_for_these_energies": {"favours_the_defect": "most", "chemical_potentials_from_elements_at_0_K_eV": {"H": -0.71}, "in_equilibrium_with": ["H₂ gas at 1000 K and 1 bar"]}}, "structure": {"cell": {"a": 12.222}, "sites": [["Ga", "4a", 0, 0, 0], ["Ga", "24g", 0.0002, 0.25, 0.25], ["Al", "4b", 0.5, 0.5, 0.5], ["Sb", "16e", 0.3746, 0.3746, 0.3746], ["Sb", "16e", 0.875, 0.875, 0.875]], "relaxed_in": "r²SCAN+rVV10", "starting_structure": "an ordered model of a disordered alloy, made by putting other elements into a structure from the Materials Project or the Crystallography Open Database and relaxing it with the learned potential PET-OMat"}, "ground_state": {"method": "r²SCAN+rVV10", "program": "our DFT code", "energy_above_hull_meV_per_atom": 1, "magnetic_order": "none"}, "notes_on_the_results": {"notes": ["Aligned by the mean electrostatic potential, HSE06's valence-band top lies 0.15 eV below r²SCAN+rVV10's, and its conduction-band bottom 0.22 eV above r²SCAN+rVV10's, whose gap is 0.56 eV with the supercell's settings. These values leave out spin–orbit coupling, which narrows the ground state's gap by 0.21 eV. Unless it is said below, a deep level stays put while those edges move, so its depth changes by that edge's shift.", "With r²SCAN+rVV10, VASP also relaxed the states that are stable or nearly so in a larger supercell, of 128 atoms whose images lie 17.3 Å apart, and corrected them likewise. That changed their energies by +0.09 eV at +1, +0.15 eV at 0 and +0.03 eV at −1. The results include those changes, while the structures and any other state's energy are the first cell's. Counting from the valence-band top, the first cell alone gave (+1/−1) at 0.35 eV.", "The level (+1/−1) takes more than one electron at once (negative U), and there the charge 0 lies 0.30 eV higher by a hydrogen-like estimate.", "At a charge of +1, it has 1 Sb at 1.74 Å and 1 Ga at 1.77 Å. At a charge of −1, it has 1 Al at 1.62 Å, and one Al atom has moved 0.8 Å towards it."]}, "run_times": {"this_property": ["Our DFT code, r²SCAN single point, 2 runs (16 atoms): 11 s (3×3×3 k-mesh) and 19 s (5×5×5 k-mesh) on 4 vCPUs (AMD EPYC).", "Our DFT code, r²SCAN single point with band energies (16 atoms, 4×4×4 k-mesh, bands at 32 k-points): 13 s on 16 vCPUs (AMD EPYC).", "Our DFT code, r²SCAN single point with band energies, 3 runs (16 atoms, 4×4×4 k-mesh): from 15 s (bands at 4 k-points) to 25 s (bands at 11 k-points) on 4 vCPUs (AMD EPYC), summing to 61 s.", "Our DFT code, HSE06 single point with band energies (16 atoms, 4×4×4 k-mesh, bands at 1 k-point): 1.8 min on 16 vCPUs (AMD EPYC).", "Our DFT code, r²SCAN DFPT Γ-point phonons, permittivity and Born charges with their ground state (16 atoms, 5×5×5 k-mesh, further k-points of its own for the field's response): 2.7 min on 16 vCPUs (AMD EPYC).", "pydefect, finite-size charge corrections, 22 runs: 2 to 4 s each on 4 vCPUs (Intel Xeon), summing to 63 s.", "Its runs, timed or not, include those on the perfect crystal, and any on an element, but not those behind its hull of competing phases."]}}